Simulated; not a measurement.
{"formula": "TiRuRhSb", "space_group": "I-4m2", "property": "orbital make-up of the electronic states", "method": {"name": "r²SCAN, with Löwdin's projections of the states", "program": "our DFT code", "known_error": "In our tests on 61 crystals, our DFT code and VASP agreed within 0.05 eV on a centre and 1 point on a share nine times in ten, but another choice of orbitals often changes a share by 10 to 60% of itself, and typically moves a centre by 0.1 eV, or by 0.3 for an early metal's d and 0.7 for a metal's p."}, "notes": ["Our DFT code projects the states on free atoms' orbitals, made orthogonal by Löwdin's method, and our own script averages over energy, so counts and shares are approximate.", "A shell's centre is the mean energy of the middle 80% of its filled states, over all its element's atoms, and its marks are the means around their 10% and 90% points. Its count includes its share of the bonds, so a formally empty shell has one too.", "Energies are from the Fermi level, and states are counted down to −12 eV, or −17 for Ti 3d, Sb 5s and Sb 5p. A shell may have gaps between its marks, so its centre is a mean and needn't be a level. Weight in a distant band can pull a mark far out, and the centre too.", "Densities of states are of both spins, and are converged to about 5%, except beside narrow peaks and in dips. Those at the Fermi level are averaged over about 0.1 eV, so beside a steep edge they take in its tail.", "The rest of the states lies in shells that aren't named, such as most elements' outer s, or in no orbital, as between the atoms. Most metals' empty p shells aren't projected on, so their neighbours' counts and shares take in part of that weight.", "These states are calculated without spin–orbit coupling, which would split Sb 5p."], "structure": {"cell": {"a": 4.115, "c": 7.31}, "sites": [["Ti", "2a", 0, 0, 0], ["Ru", "2c", 0, 0.5, 0.25], ["Rh", "2d", 0, 0.5, 0.75], ["Sb", "2b", 0, 0, 0.5]], "relaxed_in": "r²SCAN", "starting_structure": "a calculated one from the Alexandria database"}, "values": {"filled_shells": {"Ti 3d": {"electrons_per_atom": 2.8, "centre_eV": -2.76, "lower_mark_eV": -5.7, "upper_mark_eV": -0.8}, "Ru 4d": {"electrons_per_atom": 7.6, "centre_eV": -2.74, "lower_mark_eV": -5.3, "upper_mark_eV": -1.2}, "Rh 4d": {"electrons_per_atom": 8.4, "centre_eV": -3.29, "lower_mark_eV": -5.5, "upper_mark_eV": -1.4}, "Sb 5s": {"electrons_per_atom": 1.4, "centre_eV": -11.41, "lower_mark_eV": -12.1, "upper_mark_eV": -6.8}, "Sb 5p": {"electrons_per_atom": 3.4, "centre_eV": -5.24, "lower_mark_eV": -6.9, "upper_mark_eV": -1.9}}, "states_at_the_fermi_level_per_eV_per_atom": 0.19, "mean_states_per_eV_per_atom_in_ranges_from_the_fermi_level": {"−1.5 to 0 eV": 0.5, "−0.3 to 0 eV": 0.24, "0 to 0.3 eV": 0.48, "0 to 1.5 eV": 1.03}, "shares_at_the_fermi_level_percent": {"Ti 3d": 38, "Rh 4d": 22, "Ru 4d": 21, "Sb 5p": 12, "the rest": 6}, "states_at_the_fermi_level_per_eV_per_atom_of_its_element": {"Ti 3d": 0.29, "Ru 4d": 0.16, "Rh 4d": 0.17, "Sb 5s": 0.003, "Sb 5p": 0.095}}, "ground_state": {"method": "r²SCAN", "program": "our DFT code", "energy_above_hull_meV_per_atom": 104, "magnetic_order": "none"}, "notes_on_the_results": {"notes": ["Within 1.5 eV of the Fermi level the density of states, per eV and atom and averaged over about 0.1 eV, is highest (1.89) at +1.00 eV. Within 1.5 eV of the Fermi level it is lowest (0.18) at −0.05 eV."]}, "run_times": {"this_property": ["Our DFT code, r²SCAN single point with density of states (4 atoms, 10×10×10 k-mesh, 18×18×18 k-mesh for the density of states): 71 s on 4 vCPUs (Intel Xeon)."]}}